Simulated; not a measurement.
{"formula": "SiC", "crystal": "3C-SiC", "space_group": "F-43m", "property": "how much a point defect lowers the lattice thermal conductivity", "of": {"defect": "Zr on C's site", "site": "4c (0.25, 0.25, 0.25)", "charge": 3, "unpaired_electrons": 1, "masses_amu": {"Zr": 91.2, "C": 12.0}, "1e20_per_cm3_as_percent_of_the_atoms": 0.1}, "method": {"programs": "VASP 6.6.1, with our own scripts for the relaxations and force constants", "steps": ["The defect's spin and starting structure were taken from a separate search of ours in VASP, among several structures. By that search's energies in r²SCAN, set against HSE06's band edges, this is its stable charge for Fermi levels from 0.17 to 0.63 eV above the valence-band top, in a gap of 2.23 eV.", "The aim was to relax it in r²SCAN in supercells of 64 and 216 sites, and in HSE06 and PBEsol in 64, in a uniform background charge, and to take its force constants from moving the nearby atoms by ±0.02 Å, for its scattering of phonons. The runs have a cutoff of 420 eV and one k-point, away from Γ, but for r²SCAN's relaxation in the small supercell, which has 4 symmetric ones."], "sites_in_the_supercells": {"small": 64, "large": 216}}, "no_result": "Its force constants in r²SCAN, in the small supercell, leave one distortion unstable, but relaxing along that gained under 1 meV. So either its well is too flat for these force constants to resolve, or the single k-point has softened it, and no harmonic scattering rates can be given.", "structure": {"host": {"cell_in_Å": {"r²SCAN": {"a": 4.354}, "HSE06": {"a": 4.344}, "PBEsol": {"a": 4.358}}, "sites_in_r²SCAN": [["Si", "4a", 0.0, 0.0, 0.0], ["C", "4c", 0.25, 0.25, 0.25]], "starting_structure": "a measured one from the Crystallography Open Database"}}, "notes": ["VASP prints its BRMIX warning once in a charged cell's first, rough run, since that starts from neutral atoms' density. That one is harmless."], "run_times": ["r²SCAN relaxation in VASP, 2 runs (64 atoms): 411 to 989 s each on 32 vCPUs (AMD EPYC, Intel Xeon).", "r²SCAN relaxation in VASP, 2 runs (64 atoms): 72 to 91 s each on 16 vCPUs (AMD EPYC, Intel Xeon).", "r²SCAN force constants in VASP, 3 runs (64 atoms): 273 to 1,186 s each on 16 vCPUs (AMD EPYC, Intel Xeon).", "the change in the force constants, and the supercell's stability: 2 s on 4 vCPUs (AMD EPYC)."]}